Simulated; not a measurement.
{"formula": "Sr11Zn4In9", "space_group": "Cmmm", "property": "electric field gradients and quadrupole couplings", "method": {"name": "r²SCAN", "program": "dft", "known_error": "In our tests on 74 crystals, 83 quadrupole couplings of various elements lay typically 10% from the measured ones, and within 25% four times in five, though small ones can be far off."}, "notes": ["Spin–orbit coupling is left out, which can move the gradients at and beside In. In our tests it moved some heavy elements' by next to nothing, and Bi's in Bi₂Se₃ by over half."], "caution": "Some of these results are doubtful; see the notes after them.", "structure": {"cell": {"a": 15.689, "b": 23.501, "c": 4.006}, "sites": [["Sr", "2a", 0, 0, 0], ["Sr", "4g", 0.3077, 0, 0], ["Sr", "4i", 0, 0.164, 0], ["Sr", "4i", 0, 0.3759, 0], ["Sr", "8p", 0.2339, 0.1749, 0], ["Zn", "8q", 0.1553, 0.3964, 0.5], ["In", "2c", 0.5, 0, 0.5], ["In", "8q", 0.0989, 0.2715, 0.5], ["In", "8q", 0.1514, 0.0687, 0.5]], "relaxed_in": "r²SCAN", "starting_structure": "a calculated one from the Alexandria database"}, "values": {"sites": null}, "ground_state": {"method": "r²SCAN", "program": "dft", "energy_above_hull_meV_per_atom": 49, "magnetic_order": "none"}, "notes_on_the_results": {"notes": ["The gradients are for atoms at rest. Vzz is the tensor's principal value of largest size, in 10²¹ V/m², and η its asymmetry. C_Q is the size of eQVzz/h, for ¹¹⁵In, which has spin 9/2 and Q = +772 mb (Stone, IAEA, INDC(NDS)-0833, 2021). A site's number counts its element's sites in the structure's order. None is given as a value, since a gradient at In didn't settle.", "The gradient at In1 didn't settle, since its Vzz of about +2.60 changes by 0.91 on a coarser mesh of k-points.", "At In2, Vzz = +10.8 along c and η = 0.26, so ¹¹⁵In has C_Q = 201 MHz and its highest NQR line at 33.3 MHz.", "At In3, Vzz = +7.61 along c and η = 0.15, so ¹¹⁵In has C_Q = 142 MHz and its highest NQR line at 23.6 MHz.", "By Löwdin's projections, In2's p orbital along the axis of Vzz holds 0.67 electrons, and the two across it 0.83 each on average; In3's p orbital along the axis of Vzz holds 0.68 electrons, and the two across it 0.81 each on average. These counts move charge from anions to cations, so they compare only between sites with like neighbours, and to about 0.03 electron. In our tests an imbalance of under 0.2 electron followed the gradient poorly.", "Vzz at other sites: Sr1 +3.73, Sr2 −1.71, Sr3 +2.83, Sr4 −1.13, Sr5 +1.93, Zn −3.50 (with η = 0.93, so of unsure sign).", "At another element's site that isn't called unsure, a coarser mesh of k-points may change the gradient by up to a quarter, or by 0.04 × 10²¹ V/m² where it is small."]}, "run_times": {"this_property": ["r²SCAN single point with electric field gradients, 2 runs (24 atoms): 32 s (144 k-points) and 58 s (264 k-points) on 16 vCPUs (Intel Xeon).", "r²SCAN single point (24 atoms, 144 k-points): 58 s on 16 vCPUs (Intel Xeon).", "Together these used 39 vCPU-minutes."]}}